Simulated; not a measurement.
{"formula": "Ca2Rh4ZnGa3", "space_group": "P-4m2", "property": "electric field gradients and quadrupole couplings", "method": {"name": "r²SCAN", "program": "dft", "known_error": "In our tests on 74 crystals, 83 quadrupole couplings of various elements lay typically 10% from the measured ones, and within 25% four times in five, though small ones can be far off."}, "notes": ["The gradients are for atoms at rest. Vzz is the tensor's principal value of largest size. A coupling is the size of eQVzz/h, for the isotope's tabulated quadrupole moment Q (Stone, IAEA, INDC(NDS)-0833, 2021). A site's number counts its element's sites in the structure's order."], "caution": "Some of these results are doubtful; see the notes after them.", "values": {"sites": {"Ca": {"Vzz_1e21_V_per_m2": -0.16, "asymmetry": 0.64, "isotope": "43Ca", "quadrupole_coupling_size_MHz": 0.154, "highest_NQR_line_MHz": 0.031}, "Rh1": {"Vzz_1e21_V_per_m2": 8.0, "asymmetry": 0.0}, "Rh2": {"Vzz_1e21_V_per_m2": 7.75, "asymmetry": 0.0}, "Rh3": {"Vzz_1e21_V_per_m2": 2.12, "asymmetry": 0.62}, "Zn": {"Vzz_1e21_V_per_m2": 0.93, "asymmetry": 0.0, "isotope": "67Zn", "quadrupole_coupling_size_MHz": 2.73, "highest_NQR_line_MHz": 0.819}, "Ga1": {"Vzz_1e21_V_per_m2": -0.27, "asymmetry": 0.0, "Vzz_axis": "along c", "isotope": "69Ga", "quadrupole_coupling_size_MHz": 1.12, "highest_NQR_line_MHz": 0.561}, "Ga2": {"Vzz_1e21_V_per_m2": -2.56, "asymmetry": 0.01, "Vzz_axis": "along c (towards a neighbouring Rh)", "isotope": "69Ga", "quadrupole_coupling_size_MHz": 10.6, "highest_NQR_line_MHz": 5.29}}}, "structure": {"cell": {"a": 4.272, "c": 9.841}, "sites": [["Ca", "2g", 0, 0.5, 0.2407], ["Rh", "1a", 0, 0, 0], ["Rh", "1b", 0.5, 0.5, 0], ["Rh", "2g", 0, 0.5, 0.6265], ["Zn", "1c", 0.5, 0.5, 0.5], ["Ga", "1d", 0, 0, 0.5], ["Ga", "2g", 0, 0.5, 0.8755]], "relaxed_in": "r²SCAN", "starting_structure": "a calculated one from the Alexandria database"}, "ground_state": {"method": "r²SCAN", "program": "dft", "energy_above_hull_meV_per_atom": 28, "magnetic_order": "none"}, "notes_on_the_results": {"notes": ["At Ga1, a coarser mesh of k-points changes the gradient by 5%.", "By Löwdin's projections, Ga1's p orbital along the axis of Vzz holds 0.79 electrons, and the two across it 0.77 each on average; Ga2's p orbital along the axis of Vzz holds 0.80 electrons, and the two across it 0.74 each on average. These counts move charge from anions to cations, so they compare only between sites with like neighbours, and to about 0.03 electron. In our tests an imbalance of under 0.2 electron followed the gradient poorly.", "At Ca, Rh1, Rh2, Rh3 and Zn, a coarser mesh of k-points may change the gradient by up to a quarter, or by 0.04 × 10²¹ V/m² where it is small."]}, "run_times": {"this_property": ["r²SCAN single point with electric field gradients (10 atoms, 2,250 k-points): 33 s on 16 vCPUs (AMD EPYC).", "r²SCAN single point with electric field gradients (10 atoms, 1,024 k-points): 65 s on 4 vCPUs (AMD EPYC).", "r²SCAN single point (10 atoms, 486 k-points): 50 s on 4 vCPUs (AMD EPYC).", "Together these used 16 vCPU-minutes."]}}